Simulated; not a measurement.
{"formula": "BaCaPt2As2", "space_group": "P-3m1", "property": "electric field gradients and quadrupole couplings", "method": {"name": "r²SCAN", "program": "dft", "known_error": "In our tests on 74 crystals, 83 quadrupole couplings of various elements lay typically 10% from the measured ones, and within 25% four times in five, though small ones can be far off."}, "notes": ["The gradients are for atoms at rest. Vzz is the tensor's principal value of largest size. A coupling is the size of eQVzz/h, for the isotope's tabulated quadrupole moment Q (Stone, IAEA, INDC(NDS)-0833, 2021).", "Spin–orbit coupling is left out, which can move the gradients at and beside Pt. In our tests it moved some heavy elements' by next to nothing, and Bi's in Bi₂Se₃ by over half."], "caution": "Some of these results are doubtful; see the notes after them.", "values": {"sites": {"Ba": {"Vzz_1e21_V_per_m2": -9.06, "asymmetry": 0.0, "isotope": "137Ba", "quadrupole_coupling_size_MHz": 51.7, "highest_NQR_line_MHz": 25.8}, "Ca": {"Vzz_1e21_V_per_m2": -0.59, "asymmetry": 0.0, "isotope": "43Ca", "quadrupole_coupling_size_MHz": 0.581, "highest_NQR_line_MHz": 0.125}, "Pt": {"Vzz_1e21_V_per_m2": null}, "As": {"Vzz_1e21_V_per_m2": -8.38, "asymmetry": 0.0, "Vzz_axis": "along c", "isotope": "75As", "quadrupole_coupling_size_MHz": 63.0, "highest_NQR_line_MHz": 31.5}}}, "structure": {"cell": {"a": 4.265, "c": 9.01}, "sites": [["Ba", "1a", 0, 0, 0], ["Ca", "1b", 0, 0, 0.5], ["Pt", "2d", "1/3", "2/3", 0.2754], ["As", "2d", "1/3", "2/3", 0.7331]], "relaxed_in": "r²SCAN", "starting_structure": "a calculated one from the Alexandria database"}, "ground_state": {"method": "r²SCAN", "program": "dft", "energy_above_hull_meV_per_atom": 27, "magnetic_order": "none"}, "notes_on_the_results": {"notes": ["In 10²¹ V/m², Vzz comes out as +22.7 (asymmetry 0.00) at Pt. That isn't given as a value, since it's what is left of large parts that cancel, on which our codes have disagreed.", "By Löwdin's projections, As's p orbital along the axis of Vzz holds 1.39 electrons, and the two across it 1.21 each on average. These counts move charge from anions to cations, so they compare only between sites with like neighbours, and to about 0.03 electron. In our tests an imbalance of under 0.2 electron followed the gradient poorly.", "At Ba and Ca, a coarser mesh of k-points may change the gradient by up to a quarter, or by 0.04 × 10²¹ V/m² where it is small."]}, "run_times": {"this_property": ["r²SCAN single point with electric field gradients (6 atoms, 3,087 k-points): 23 s on 16 vCPUs (Intel Xeon).", "r²SCAN single point with electric field gradients (6 atoms, 1,575 k-points): 34 s on 4 vCPUs (Intel Xeon).", "r²SCAN single point (6 atoms, 882 k-points): 39 s on 4 vCPUs (Intel Xeon).", "Together these used 11 vCPU-minutes."]}}